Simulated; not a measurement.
{"step": "CH2CCHC* + O* → CHCCHC* + OH*", "face": "Ir(111)", "about": "Part of a network of reactions for the thermal atomic layer deposition of Ir on itself. The slab was cut from the crystal at rev-vdW-DF2's lattice (a = 3.859 Å), and is 11.1 Å thick, with its lowest 67% of atoms held. In rev-vdW-DF2's tests of this slab with Cl, CO and an adatom, a finer k-mesh than the energies' moved an energy of adsorption by up to 0.02 eV (1.0%), a wider cell (where the site was the same) by 0.05 eV (2.3%), and more held layers by 0.06 eV (2.9%), where the percentages are of those energies' mean size.", "method": "Plane-wave PAW DFT in our DFT code. rev-vdW-DF2 made the structures and vibrations, from starts that learned potentials proposed, and r²SCAN+rVV10, optB88-vdW and RPBE are single points on those structures. optB88-vdW is close kin to rev-vdW-DF2, so their agreement shows little, and RPBE has no dispersion, so it binds large fragments too weakly. A star marks what is adsorbed. Each fragment is alone in its cell on a clean face, where a film that grows is crowded and rough. Energies are electronic, with no zero-point energy unless they say so. The slab is Ir96, with its lowest 64 atoms held, in a cell of 1.03 nm² by 27.5 Å, with a dipole correction. Its k-mesh is 2×2 shifted for structures and 3×3 shifted for energies, which are extrapolated from a Gaussian smearing of 0.2 eV. Each energy had a search for lower electronic states. rev-vdW-DF2's also tested for a magnet, and the other methods have spin only where it found one. Wavenumbers are with the slab held still, so by the reduced mass the stretch of a bond to one of its atoms is too low, by up to about half where that atom is much the lighter. Reactants and products are each at their lowest found, and apart, from runs that aren't among those timed here. Atoms count as bonded within 1.22 times the sum of their covalent radii plus 0.1 Å, and hollows of different stacking aren't told apart.", "search": "The learned potential PET-MAD began 18 scans and 40 guesses with the bonds half made, and refined the lowest, which it also tried at 24 other places. Another learned potential climbed from 32 copies of the lowest tops. DFT tried 4 of the lowest paths, and a lower one may exist. Moves between sites and conformers are taken to be faster than the step. One calculator jumped between all these structures, which is the likely cause of any warning on its trajectory's energy.", "known_errors": ["Against 15 barriers of small molecules on Ru, Rh, Ir and NiAl, derived from measurements (three are those of functionals that match molecular beams, one of them RPBE), the mean absolute error was 0.41 eV (46% of the mean size) in rev-vdW-DF2, 0.50 (55%) in r²SCAN+rVV10, 0.35 (39%) in optB88-vdW and 0.16 (18%) in RPBE. On average rev-vdW-DF2 put the 7 from the gas 0.56 eV (77%) too low, the 5 splittings on the surface 0.29 eV (31%) too low and the 3 recombinations 0.28 eV (22%) too high. In rev-vdW-DF2, 29 differences between them of over 0.2 eV (0.87 on average) were 58% off, and 86% had the right sign. So rev-vdW-DF2 missed our pass mark (0.2 eV and 25%, with differences under 50% off and 85% right in sign). RPBE met it. Trends between faces are barely tested. No measured case had a halogen, a precursor or a large ligand, or was on Mo or a silicide.", "A random 162 steps were searched again on PET-MAD alone, about three times as hard and from another seed. In rev-vdW-DF2 its top was over 0.1 eV lower (about 14% of a typical barrier) in 24, and that much higher in 11. Only 10 of the lower ones were converged saddles that lead to the products, and those were at most 0.5 eV lower.", "As a test of the program alone, VASP made r²SCAN+rVV10 single points on the same structures for 1099 steps of smaller fragments without spin. Its barriers differed from our DFT code's by a mean 0.004 eV (0.6% of their mean size), and by at most 0.03."], "outcome": "The top is a saddle that was converged on DFT's forces, with a negative curvature along its mode. DFT relaxations from its two sides gave the structures before and after it. Those could stop at 0.05 eV/Å, so either may be a shelf and no true minimum.", "top_above_the_reactants_eV": {"rev-vdW-DF2": 1.56, "r²SCAN+rVV10": 1.71, "optB88-vdW": 1.58, "RPBE": 1.51, "range": "0.20 eV, 13% of their mean size (0.15 eV without RPBE)"}, "reaction_energy_eV": {"rev-vdW-DF2": 0.45, "r²SCAN+rVV10": 0.41, "optB88-vdW": 0.52, "RPBE": 0.45, "range": "0.11 eV, 24% of their mean size (0.11 eV without RPBE)", "signs": "agree"}, "rates": {"about": "By transition-state theory, at kT/h over the highest in free energy of the top and the two sides, with no tunnelling, diffusion or count of equivalent paths. Where two fragments meet, a constant is per site, and is to be multiplied by both coverages. The adsorbate's atoms vibrate harmonically on a rigid slab, with imaginary modes and those under 50 cm⁻¹ raised to that, which understates the entropy of what is loosely bound.", "°C": [200, 300, 400], "forward": {"rev-vdW-DF2_zero_point_change_to_the_top_eV": -0.17, "rev-vdW-DF2_prefactor_over_the_top_at_300_°C_per_s": "1.2e+13", "log10_rate_constant_per_s": {"rev-vdW-DF2": [-1.8, 0.9, 2.7], "r²SCAN+rVV10": [-3.5, -0.5, 1.6], "optB88-vdW": [-2.1, 0.6, 2.5], "RPBE": [-1.3, 1.3, 3.1], "range": [2.2, 1.8, 1.5], "range_without_RPBE": [1.7, 1.4, 1.1]}}, "backward": {"rev-vdW-DF2_zero_point_change_to_the_top_eV": -0.14, "rev-vdW-DF2_prefactor_over_the_top_at_300_°C_per_s": "4.6e+12", "log10_rate_constant_per_s": {"rev-vdW-DF2": [2.4, 4.2, 5.5], "r²SCAN+rVV10": [0.2, 2.4, 3.9], "optB88-vdW": [2.8, 4.6, 5.8], "RPBE": [2.9, 4.6, 5.8], "range": [2.7, 2.2, 1.9], "range_without_RPBE": [2.6, 2.2, 1.9]}}}, "in_rev-vdW-DF2": {"apart": {"CH2CCHC*": "C to 3 Ir; C to 1 Ir (×2); C to 2 Ir", "O*": "O to 3 Ir", "CHCCHC*": "C to 3 Ir; C to 1 Ir; C to 2 Ir (×2)", "OH*": "O to 2 Ir"}, "along_the_path": {"before": {"eV_against_the_top_on_the_structures_mesh": -0.48, "parting_C5–H6_Å": 1.1, "forming_H6–O8_Å": 2.09, "bonded": "C to 3 Ir; C to 1 Ir (×2); C to 2 Ir; O to 1 Ir"}, "top": {"eV_against_the_top_on_the_structures_mesh": 0.0, "parting_C5–H6_Å": 1.35, "forming_H6–O8_Å": 1.22, "bonded": "C to 3 Ir; C to 1 Ir (×2); C to 2 Ir; O to 1 Ir"}, "after": {"eV_against_the_top_on_the_structures_mesh": -0.95, "parting_C5–H6_Å": 3.48, "forming_H6–O8_Å": 0.98, "bonded": "C to 3 Ir; C to 1 Ir; C to 2 Ir (×2); O to 1 Ir"}}, "at_the_top": {"bonds_to_the_slab_Å": {"C1–Ir(s)": [1.98, 2.03, 2.13], "C2–Ir(s)": [2.2], "C4–Ir(s)": [2.08, 2.31], "C5–Ir(s)": [2.06], "O8–Ir(s)": [1.87]}, "own_bonds_Å": {"C1–C2": 1.44, "C2–H3": 1.09, "C2–C4": 1.46, "C4–C5": 1.43, "C5–H6": 1.35, "C5–H7": 1.1, "H6–O8": 1.22}, "bader_charge_e": -1.07, "bader_charges_e": {"C1": -0.37, "C2": -0.05, "H3": 0.08, "C4": -0.18, "C5": -0.24, "H6": 0.38, "H7": 0.06, "O8": -0.75}, "work_function_eV": {"clean": 5.75, "with_it": 5.35}, "d_band_centre_of_the_bonded_atoms_when_clean_eV": -2.13, "largest_move_of_a_slab_atom_Å": 0.15, "wavenumbers_cm-1": "1310i 150 231 270 326 418 450 472 523 545 581 629 666 828 848 941 1044 1062 1127 1197 1267 1331 2978 3043", "structure_Å": "C1 0.00 0.00 1.27; C2 0.25 1.15 2.11; H3 -0.43 1.45 2.91; C4 1.35 2.01 1.71; C5 1.43 3.40 2.06; H6 2.72 3.77 2.23; H7 0.82 3.81 2.89; O8 3.88 4.02 1.97; Ir(s) -1.51 -0.72 0.14; Ir(s) 1.33 -0.79 0.04; Ir(s) -0.20 1.72 0.02; Ir(s) 2.60 1.60 0.10; Ir(s) 1.22 4.09 0.13; Ir(s) 3.99 4.01 0.11"}}, "run_times": ["a search for a fragment's poses with the learned potential PET-MAD (103 atoms): 568 s on 16 vCPUs (Intel Xeon).", "a search for a step's saddles with the learned potential PET-MAD (104 atoms): 1,347 s on 16 vCPUs (Intel Xeon).", "rev-vdW-DF2 search for a saddle and its ends in our DFT code, with the learned potential PET-MAD choosing the steps, 2 runs (104 atoms): 675 to 956 s each on 16 vCPUs (AMD EPYC).", "rev-vdW-DF2 relaxation of a slab in our DFT code (96 atoms): 58 s on 16 vCPUs (AMD EPYC).", "rev-vdW-DF2 single point on a slab in our DFT code, with a search for lower electronic states, 3 runs (96 to 104 atoms): 30 to 477 s each on 16 vCPUs (AMD EPYC).", "r²SCAN+rVV10 single point on a slab in our DFT code, with a search for lower electronic states, 2 runs (96 to 104 atoms): 206 to 278 s each on 16 vCPUs (AMD EPYC).", "optB88-vdW single point on a slab in our DFT code, with a search for lower electronic states, 2 runs (96 to 104 atoms): 52 to 94 s each on 16 vCPUs (AMD EPYC).", "RPBE single point on a slab in our DFT code, with a search for lower electronic states, 2 runs (96 to 104 atoms): 39 to 57 s each on 16 vCPUs (AMD EPYC).", "searches for saddles and their ends with a learned potential, and not DFT (104 atoms): 7 s on one shared H100.", "rev-vdW-DF2 force constants of an adsorbate by finite differences in our DFT code, 2 runs (104 atoms): 510 to 552 s each on 16 vCPUs (AMD EPYC)."]}